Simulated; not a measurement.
{"what": "One Xe atom of 14.3 eV hits bare Pt(111), at 45° from the normal, as an ion from a plasma would", "aimed_at": "point 8 of an evenly scattered sequence, travelling at 143° from the x axis", "series": "Other records change one of the energy, the projectile, the angle, the aim and the surface.", "method": "Born–Oppenheimer dynamics on r²SCAN forces from plane-wave PAW DFT in VASP, at a cutoff of 400 eV, with the PAW files Pt and Xe_GW, the Γ point, Gaussian smearing of 0.2 eV and no dipole correction. Our script moved the atoms by velocity Verlet, with a varying time step. The slab was relaxed in r²SCAN, to forces of 0.02 eV/Å, and starts at rest, with no thermal or zero-point motion. The Xe arrives as a neutral atom with 14.3 eV far from the surface, and stands for an ion that has been neutralised on its way in. The atoms at the slab's back are on weak springs, with friction and a mass of at least 16 daltons, so that they take up the shock as a deep solid would. Atoms over 5.5 Å to the side of the first contact have a weaker friction, which takes up what would have spread sideways, unless the projectile has touched them or they're off their sites. Spin-polarised states are tried as atoms come loose, but only for H and for those with two or more unpaired electrons when free, and not always for fast ones, which can be taken out from 1 Å beyond a bond's length. If a trial's state is lower, and the atom or group that gains the moment is loose, that gets the difference back as motion, having been pulled back by too high a state. Otherwise the difference is lost. Whatever comes clear of the slab is taken out of the cell, and its energy is corrected for the rest of its way by calculating it and the slab apart. The run ends 60 fs after the last atom had 1 eV or was on its way out, or at a limit of time or steps. It goes on for up to 510 fs after the hardest collision while a halogen, or a projectile heavier than He, is driven in and most of the energy is potential, since it may then rebound. If a bond has changed, an atom other than H is over 2 Å from its place, or the slab has gained or lost an atom, it's then relaxed with its back held, which is a sudden quench.", "surface": "The slab was cut from the bulk crystal, with 5 atomic layers. The lowest 2 are held at the bulk's places. For this impact it was repeated sideways, to 2.33 times the area. The cell is Pt₁₄₀, over 187 Å², and 9.0 Å thick. Here only 28 atoms count as its back, and the rest are free.", "known_errors": "This is one trajectory, and no yield or mean. The first collision changes smoothly with the aim and the energy, but what leaves and what damage stays can change wholly with a shift of a few tenths of an Å, as a real surface's vibrations would bring. The surface is undamaged, where one under a plasma is soon disordered. The electrons stay in their ground state, so an ion's neutralisation energy and any heating of the electrons are left out. The usual cells' sizes and frictions were tested with the learned potential NEP89 and a ZBL repulsion, on 780 impacts of Ar at 25 to 75 eV on 13 surfaces, against cells of about 800 to 1,500 atoms, which for the amorphous ones were wider but no deeper. The projectile's fate was the same in 97%, and the energy that it kept differed by a mean 0.4% of the impact's. Where either cell lost an atom off its top, both lost as many in about 70%. The counts of broken bonds differed by 28% of their mean. In r²SCAN this method passed our check against measured scattering and trapping of noble gases on Pt and W, which doesn't test damage or sputtering. For Xe of 4 to 14 eV on Pt(111), the 89 of 96 trajectories that left at the measured angles lost a mean 47% of their energy, against 53% measured at 800 K (Rettner, Barker and Bethune, Phys. Rev. Lett. 67, 2183 (1991), read off a later replot). Their mean error was 11% of the loss, and 34% of its larger changes, of which 94% had the right sign. That met the mark that we had set beforehand. Of He atoms of 8, 15 and 25 eV on W(100), in a narrower cell of 64 atoms with the c(2×2) reconstruction, 0 of 32, 4 of 32, 9 of 32 weren't reflected, which a thin slab and a short run overstate, against 1%, 6%, 20% measured (van Gorkum and Kornelsen, Radiat. Eff. 52, 25 (1980)). That met the mark that we had set beforehand.", "depths": "Depths count down from the host's top, which is the highest atom of its own elements in the slab at rest, outside any loose molecule, and are negative above that. Bonds are judged by distance.", "first_atoms_near_the_line_of_flight_in_r²SCAN": [{"atom": "Pt", "depth_Å": 0.0, "off_the_line_by_Å": 1.4, "bonded_to": "9 Pt", "its_shortest_bond_Å": 2.77, "Bader_charge_e": -0.05}, {"atom": "Pt", "depth_Å": 0.0, "off_the_line_by_Å": 1.12, "bonded_to": "9 Pt", "its_shortest_bond_Å": 2.77, "Bader_charge_e": -0.05}, {"atom": "Pt", "depth_Å": 0.0, "off_the_line_by_Å": 1.98, "bonded_to": "9 Pt", "its_shortest_bond_Å": 2.77, "Bader_charge_e": -0.05}, {"atom": "Pt", "depth_Å": 2.33, "off_the_line_by_Å": 1.44, "bonded_to": "12 Pt", "its_shortest_bond_Å": 2.78, "Bader_charge_e": 0.04}], "outcome_in_r²SCAN": "The Xe is reflected, and keeps 6.98 eV (48.8% of its energy). Nothing else leaves within 332 fs. No bond is left broken or new.", "the_trajectory_in_r²SCAN": {"fs": 332, "steps": 87, "the_projectile's_greatest_depth_Å": -1.51, "its_closest_approaches_Å": {"Pt": 2.09}, "what_came_clear": [{"what": "Xe", "through": "the top", "clear_after_fs": 273, "kinetic_energy_far_away_eV": 6.98, "degrees_from_the_normal": 46, "turned_by_degrees": 89, "cost_of_the_rest_of_its_way_when_taken_out_eV": 0.03}], "greatest_kinetic_energy_of_one_of_the_slab's_atoms_eV": {"Pt": {"in_the_trajectory": 2.84, "from_a_head-on_collision_of_two_free_atoms": 13.75}}, "where_the_energy_is_at_the_end_eV": {"the_motion_of_all_that_left": 6.98, "the_motion_of_all_that_stayed": 2.98, "potential_energy": 2.35, "taken_up_by_friction": 1.96, "lost_by_the_total's_error": 0.01}, "some_steps": {"columns": ["fs", "the projectile's depth, Å", "its kinetic energy, eV", "its nearest atom, Å", "the slab's kinetic energy, eV", "the potential energy, eV"], "rows": [[1.3, -4.3, 14.36, "Pt 4.42", 0.0, -0.06], [16.5, -3.8, 14.4, "Pt 3.90", 0.0, -0.1], [30.6, -3.34, 14.41, "Pt 3.47", 0.0, -0.11], [44.8, -2.88, 14.28, "Pt 3.13", 0.0, 0.02], [59.0, -2.42, 13.77, "Pt 2.80", 0.01, 0.51], [73.7, -1.98, 12.33, "Pt 2.42", 0.06, 1.89], [89.9, -1.62, 8.49, "Pt 2.12", 0.79, 5.02], [93.6, -1.57, 7.64, "Pt 2.09", 1.27, 5.41], [130.5, -1.72, 6.35, "Pt 2.26", 3.78, 4.16], [171.8, -2.55, 7.08, "Pt 3.06", 3.41, 3.7], [232.2, -3.9, 7.06, "Pt 4.13", 2.14, 4.56], [272.6, -4.8, 7.01, "Pt 4.82", 2.15, 3.96], [313.9, null, null, null, 2.69, 2.91]]}}, "the_hardest_collision": {"about": "The step with the greatest force on the projectile, before anything had left. Its potential energy counts from the slab at rest and the projectile far away, and is a single point in each method on r²SCAN's structures. ", "fs": 93.6, "depth_Å": -1.57, "nearest_atom": "Pt", "distance_Å": 2.09, "r²SCAN_force_eV_per_Å": 16.8, "the_projectile's_kinetic_energy_eV": 7.64, "potential_energy_eV": {"r²SCAN": 5.4, "r²SCAN+rVV10": 5.05, "PBEsol": 4.64, "RPBE": 6.39}, "the_methods'_spread": "1.75 eV, which is 12% of the impact's energy"}, "tests": [{"test": "The whole impact again in PBEsol, on the slab relaxed in that at the same lattice", "outcome": "The Xe is reflected, and keeps 6.67 eV (46.7% of its energy). Nothing else leaves within 334 fs. No bond is left broken or new.", "the_projectile's_greatest_depth_Å": -1.49, "the_fastest_recoil_eV": 3.09}, {"test": "The whole impact again in RPBE, on the slab relaxed in that at the same lattice", "outcome": "The Xe is reflected, and keeps 7.61 eV (53.2% of its energy). Nothing else leaves within 325 fs. No bond is left broken or new.", "the_projectile's_greatest_depth_Å": -1.55, "the_fastest_recoil_eV": 2.52}], "starting_structure": {"about": "36 atoms at and beneath the first contact, relaxed in r²SCAN. All places are in Cartesian Å, with x and y from the aim, and z from the host's top. The line of flight crosses x = y = 0 at z = 2.00.", "cell": [[14.422, 2.776, 0.0], [-9.615, 11.102, 0.0], [0.0, 0.0, 23.0]], "atoms": ["Pt 0.88 -1.75 0.00", "Pt -1.52 -0.36 0.00", "Pt 3.29 -3.14 0.00", "Pt -1.52 2.41 0.00", "Pt 3.29 2.41 0.00", "Pt 0.88 -4.53 0.00", "Pt -3.92 1.02 0.00", "Pt 5.69 1.02 0.00", "Pt 3.29 -5.92 0.00", "Pt 0.89 1.02 0.00", "Pt 3.29 -0.37 0.00", "Pt -1.52 -3.14 0.00", "Pt 0.89 3.80 0.00", "Pt -3.92 -1.75 0.00", "Pt 5.69 -1.75 0.00", "Pt -1.52 -5.91 0.00", "Pt 0.09 -0.36 -2.33", "Pt 2.49 -1.75 -2.33", "Pt 2.49 1.02 -2.33", "Pt 0.08 -3.14 -2.33", "Pt 0.08 2.41 -2.33", "Pt -2.32 -1.75 -2.33", "Pt -2.32 1.03 -2.33", "Pt 4.89 -0.36 -2.33", "Pt 2.49 -4.52 -2.33", "Pt 2.49 3.80 -2.33", "Pt 4.89 -3.14 -2.33", "Pt -2.32 -4.52 -2.33", "Pt 4.89 2.41 -2.33", "Pt 0.09 -5.91 -2.33", "Pt 1.69 -0.36 -4.62", "Pt -0.72 -1.75 -4.62", "Pt -0.72 1.03 -4.62", "Pt 1.69 -3.13 -4.62", "Pt 1.69 2.42 -4.62", "Pt 4.09 -1.75 -4.62"]}, "run_times": ["r²SCAN relaxation in VASP (140 atoms): 4,048 s on 32 vCPUs (AMD EPYC).", "single points of a free atom or molecule in VASP, in several spin states (r²SCAN) (1 atoms): 139 s on 16 vCPUs (AMD EPYC).", "a leg of a r²SCAN trajectory in VASP, 2 runs (141 atoms): 3,495 to 12,173 s each on 32 vCPUs (Intel Xeon).", "single points in VASP (r²SCAN, r²SCAN+rVV10, PBEsol, RPBE), 2 runs (140 to 141 atoms): 1,048 to 1,139 s each on 32 vCPUs (AMD EPYC, Intel Xeon).", "single points of a free atom or molecule in VASP, in several spin states (r²SCAN, r²SCAN+rVV10, PBEsol, RPBE) (1 atoms): 111 s on 16 vCPUs (AMD EPYC).", "r²SCAN single point in VASP, with Bader's charges by critic2 (140 atoms): 1,088 s on 32 vCPUs (Intel Xeon).", "PBEsol relaxation in VASP (140 atoms): 2,314 s on 32 vCPUs (Intel Xeon).", "single points of a free atom or molecule in VASP, in several spin states (PBEsol) (1 atoms): 17 s on 16 vCPUs (AMD EPYC).", "a leg of a PBEsol trajectory in VASP (141 atoms): 11,504 s on 32 vCPUs (AMD EPYC).", "RPBE relaxation in VASP (140 atoms): 1,900 s on 32 vCPUs (Intel Xeon).", "single points of a free atom or molecule in VASP, in several spin states (RPBE) (1 atoms): 22 s on 16 vCPUs (AMD EPYC).", "a leg of a RPBE trajectory in VASP (141 atoms): 6,574 s on 32 vCPUs (Intel Xeon)."]}